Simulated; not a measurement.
{"formula": "Li3Sc3USe8", "space_group": "R-3m", "property": "Bader charges", "method": {"name": "r²SCAN, with Bader's analysis of the density", "program": "our DFT code", "known_error": "In our tests on over 100 crystals, our DFT code's and VASP's mean charges of an element differed by 0.01 e in the median, and by about 0.3 e at most, in perchlorates, where our DFT code's match a calculation with all the electrons."}, "notes": ["Sites are numbered by element in the order of the structure's list, and are given only where an element's atoms differ by 0.05 e or more.", "A Bader charge is not an oxidation state: in a salt it's usually smaller, and in an alloy it also counts how the atoms share the space.", "Our own script averages the atoms' charges, and gives any maximum of the density on a bond between two like atoms of a non-metal or metalloid to those atoms.", "The values leave out spin–orbit coupling.", "The remaining notes are on the crystal's structure and ground state.", "A partly filled 5f shell has several states in r²SCAN, and a calculation can end in one that is up to 0.1 eV per atom above the lowest, with another gap and another ranking of the magnetic orders.", "The ground state's moments on uranium are the spins alone, without the orbital moments that spin–orbit coupling brings. The real moments on uranium, and their order, may be quite different, or they may vanish.", "r²SCAN puts the filled 5f levels of uranium too high and the empty ones too low, so the real gap may be much wider than r²SCAN's.", "r²SCAN can choose the wrong magnetic order, or give one to a crystal that really has none."], "caution": "The crystal's structure or ground state is in some doubt; see the notes after the results.", "structure": {"cell": {"a": 7.846, "c": 19.266}, "sites": [["Li", "9d", 0.5, 0, 0.5], ["Sc", "9e", 0.5, 0, 0], ["U", "3a", 0, 0, 0], ["Se", "6c", 0, 0, 0.2533], ["Se", "18h", 0.1607, 0.8393, 0.5857]], "relaxed_in": "r²SCAN", "starting_structure": "a calculated one from the Alexandria database"}, "values": {"mean_charges_e": {"Li": 0.91, "Sc": 1.81, "U": 1.96, "Se": -1.26}, "charges_of_unlike_sites_e": {"Se1": -1.38, "Se2": -1.23}, "mean_basin_volumes_Å3": {"Li": 4.1, "Sc": 10.8, "U": 19.9, "Se": 34.7}}, "ground_state": {"method": "r²SCAN", "program": "our DFT code", "energy_above_hull_meV_per_atom": 29, "magnetic_order": "antiferromagnetic", "kind_of_order_is_decided_in_this_method": false}, "notes_on_the_results": {"notes": ["The remaining notes are on the crystal's structure and ground state.", "The magnetic order is undecided, since the lowest states are too close to rank with confidence.", "A distortion to a lower symmetry strains the crystal by up to 0.3%, which is averaged out in the structure that is given.", "The ground state's band edges weren't searched for again with spin–orbit coupling, so its gap with that may be too wide."]}, "run_times": {"this_property": ["Our DFT code, r²SCAN single point with Bader charges (30 atoms, 64 k-points, spin-polarised): 4.1 min on 16 vCPUs (AMD EPYC)."]}}